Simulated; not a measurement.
{"formula": "HfTi3N2", "space_group": "P-3m1", "property": "electric field gradients and quadrupole couplings", "method": {"name": "r²SCAN", "program": "dft", "known_error": "In our tests on 74 crystals, 83 quadrupole couplings of various elements lay typically 10% from the measured ones, and within 25% four times in five, though small ones can be far off."}, "notes": ["The gradients are for atoms at rest. Vzz is the tensor's principal value of largest size. A coupling is the size of eQVzz/h, for the isotope's tabulated quadrupole moment Q (Stone, IAEA, INDC(NDS)-0833, 2021). A site's number counts its element's sites in the structure's order.", "Spin–orbit coupling is left out, which can move the gradients at and beside Hf. In our tests it moved some heavy elements' by next to nothing, and Bi's in Bi₂Se₃ by over half."], "caution": "Some of these results are doubtful; see the notes after them.", "structure": {"cell": {"a": 6.104, "c": 4.901}, "sites": [["Hf", "2d", "1/3", "2/3", 0.2736], ["Ti", "6i", 0.1659, 0.8341, 0.7667], ["N", "1a", 0, 0, 0], ["N", "3e", 0.5, 0, 0]], "relaxed_in": "r²SCAN", "starting_structure": "a calculated one from the Alexandria database"}, "values": {"sites": {"Hf": {"Vzz_1e21_V_per_m2": -6.06, "asymmetry": 0.0, "isotope": "177Hf", "quadrupole_coupling_size_MHz": 494, "highest_NQR_line_MHz": 106}, "Ti": {"Vzz_1e21_V_per_m2": -0.85, "asymmetry": 0.59, "isotope": "49Ti", "quadrupole_coupling_size_MHz": 5.09, "highest_NQR_line_MHz": 1.05}, "N1": {"Vzz_1e21_V_per_m2": -0.41, "asymmetry": 0.0, "Vzz_axis": "along c", "isotope": "14N", "quadrupole_coupling_size_MHz": 0.204, "highest_NQR_line_MHz": 0.153}, "N2": {"Vzz_1e21_V_per_m2": -0.33, "asymmetry": 0.48, "Vzz_axis": "at 51° to its shortest bond (to Ti)", "isotope": "14N", "quadrupole_coupling_size_MHz": 0.161, "highest_NQR_line_MHz": 0.14}}}, "ground_state": {"method": "r²SCAN", "program": "dft", "energy_above_hull_meV_per_atom": 40, "magnetic_order": "none"}, "notes_on_the_results": {"notes": ["By Löwdin's projections, N1's p orbital along the axis of Vzz holds 1.44 electrons, and the two across it 1.41 each on average; N2's p orbital along the axis of Vzz holds 1.42 electrons, and the two across it 1.41 each on average. These counts move charge from anions to cations, so they compare only between sites with like neighbours, and to about 0.03 electron. In our tests an imbalance of under 0.2 electron followed the gradient poorly.", "At Hf and Ti, a coarser mesh of k-points may change the gradient by up to a quarter, or by 0.04 × 10²¹ V/m² where it is small.", "The remaining notes are on the crystal's structure and ground state.", "Another structure of this formula, one from OQMD in space group Amm2, lies 11 meV per atom below the crystal."]}, "run_times": {"this_property": ["r²SCAN single point with electric field gradients (12 atoms, 1,404 k-points): 13 s on 16 vCPUs (AMD EPYC).", "r²SCAN single point with electric field gradients (12 atoms, 640 k-points): 20 s on 4 vCPUs (AMD EPYC).", "r²SCAN single point (12 atoms, 640 k-points, spin-polarised): 53 s on 16 vCPUs (AMD EPYC).", "Together these used 19 vCPU-minutes."]}}